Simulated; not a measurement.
{"formula": "Ti2CrRh", "space_group": "P4/mmm", "property": "surface energy and work function", "of": {"face": "(0 0 1)", "termination": "half a plane of Rh, with Ti at 1.59 Å beneath it as cut"}, "method": {"name": "r²SCAN on a slab", "program": "dft", "known_error": "In our r²SCAN tests on four faces of Fe and Ni, work functions were 0.25 to 1.0 eV too low, and Fe's mean surface energy matched measurement; other magnets' are untested."}, "notes": ["The slab was started in the crystal's magnetic order, and no other was tried at the face.", "The surface stress is rough: in our test on one face of a metal, it went from 0.8 to 1.9 N/m with the mesh and the thickness.", "The moments are sizes, for each element's outermost atoms, however deep those lie. Each is within a sphere whose radius is about 0.4 of its atom's shortest bond, so a change in that bond at the face changes the value by that alone.", "The cut leaves half of one plane on each side, and a face that ends in a whole plane can have very different values.", "The cut breaks 43.3 Ti–Rh (2.68 Å), 10.8 Cr–Rh (3.11 Å), 10.8 Rh–Rh (3.04 Å) and 10.8 Ti–Ti (3.19 Å) bonds per nm², for the two new faces together.", "The slab is bare and stoichiometric. A learned potential (PET-OMat) chose its cut and starting positions, from which r²SCAN relaxed it. A reconstruction may have been missed, and no other thickness was tried.", "The remaining notes are on the crystal's structure and ground state.", "r²SCAN puts the magnetic metals Cr, Fe and Co too low in energy beside many of their compounds, so one that has been made can seem unstable, most of all where that element is among its competing phases.", "r²SCAN can give a metal moments that are too large, or that the real one lacks, and can choose the wrong order."], "caution": "The crystal's structure or ground state is in some doubt; see the notes after the results.", "structure": {"cell": {"a": 3.041, "c": 6.212}, "sites": [["Ti", "2g", 0, 0, 0.2431], ["Cr", "1c", 0.5, 0.5, 0], ["Rh", "1d", 0.5, 0.5, 0.5]], "relaxed_in": "r²SCAN", "starting_structure": "a calculated one from the Open Quantum Materials Database", "slab": {"atoms": 24, "thickness_A": 18.6, "surface_cell": {"a": 3.04, "b": 6.08, "gamma": 90.0}}}, "values": {"surface_energy_J_per_m2": 2.4, "work_function_eV": 3.92, "tensile_surface_stress_averaged_over_directions_N_per_m": 1.6, "outer_atoms_move_out_from_slab_middle_A": {"Rh": -0.27}, "moment_within_spheres_of_topmost_atoms_μB": {"Ti": 0.39, "Cr": 1.74}, "their_moment_within_spheres_in_the_crystal_μB": {"Ti": 0.35, "Cr": 1.62}}, "ground_state": {"method": "r²SCAN", "program": "dft", "energy_above_hull_meV_per_atom": 30, "magnetic_order": "ferromagnetic", "kind_of_order_is_decided_in_this_method": false}, "notes_on_the_results": {"notes": ["Another cut of this face gives 2.37 J/m², as the mean of its two sides.", "The remaining notes are on the crystal's structure and ground state.", "Learned potentials relaxed some other structures of this formula and put them higher, and DFT didn't calculate them, so one may still be lower.", "The magnetic order is undecided, since the lowest states are too close to rank with confidence."]}, "run_times": {"this_property": ["The learned potential PET-OMat, first guess at the structure, which DFT may not use (4 atoms): 13 s on 4 vCPUs (AMD EPYC).", "The learned potential PET-OMat, screening and relaxations of candidate slabs, 3 runs (at most 96 atoms): from 27 s (1 face) to 84 s (14 faces) on 16 vCPUs, summing to 2.4 min.", "r²SCAN relaxation in a fixed cell, 3 runs (spin-polarised, cell with vacuum): from 42 s (12 atoms, 144 k-points, 4 steps) to 3.3 min (24 atoms, 72 k-points, 5 steps) on 4 vCPUs, summing to 6.0 min.", "r²SCAN single point, 6 runs (spin-polarised): from 15 s (4 atoms, 3,564 k-points) to 5.8 min (24 atoms, 162 k-points, cell with vacuum) on 4 vCPUs, summing to 12 min.", "r²SCAN single point (12 atoms, 324 k-points, spin-polarised, cell with vacuum): 38 s on 16 vCPUs (AMD EPYC).", "r²SCAN relaxation in a fixed cell, 2 runs (spin-polarised, cell with vacuum, 5 steps): 89 s (32 atoms, 36 k-points) and 1.8 min (16 atoms, 72 k-points) on 16 vCPUs.", "r²SCAN single point, 2 runs (spin-polarised, cell with vacuum): 61 s (16 atoms, 162 k-points) and 97 s (32 atoms, 90 k-points) on 16 vCPUs.", "r²SCAN single point (4 atoms, 3,564 k-points, spin-polarised): 52 s on 4 vCPUs (Intel Xeon).", "Together these used 3.7 vCPU-hours.", "These runs were for 5 cuts of its faces together."]}}